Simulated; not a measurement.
{"formula": "MnFe5(PO4)6", "space_group": "P1", "property": "relaxed structure and formation energy", "method": {"name": "r²SCAN+U (U = 1.7 eV on Mn and 2.5 eV on Fe)", "program": "dft", "known_error": "On oxides and halides with a U in our tests, it missed measured formation enthalpies by 0.03 eV per atom and volumes by 1% on average. Its competing phases and elements may have used any of our builds. Put on one zero, their energies agreed within 0.13 meV per atom in nine of ten, but about one magnetic run in fifty ended in another state."}, "notes": ["A learned potential took the relaxation's first steps, and DFT finished it. No distortion of lower symmetry was looked for, except any that an order of spins or orbitals brings, so the crystal may be unstable against one.", "The hull is built from a list of measured and predicted phases of these elements, in the same method. Most of those were relaxed by a learned potential and then loosely by DFT, which in a few left the potential's cell as it was.", "The energies of the metals with a U, and of O₂, F₂ and Cl₂, each have a shift that is fitted to measured formation enthalpies.", "A label such as Fe1 counts that element's sites, in the structure's order.", "The formation energy is relative to Mn's fitted energy, Fe's fitted energy, black P (measured enthalpies usually start from red P or else from white P, which lies higher) and O₂'s fitted energy.", "In our tests on oxides, the gap in r²SCAN with a U missed measured ones by 0.5 eV on average, and was about as often too wide as too narrow.", "r²SCAN+U can choose the wrong magnetic order, or give one to a crystal that really has none.", "With a U, an order of the d orbitals can distort a crystal far more than it really does."], "caution": "Some of these results are doubtful; see the notes after them.", "structure": {"cell": {"a": 8.272, "b": 8.349, "c": 8.423, "alpha": 61.23, "beta": 61.96, "gamma": 61.99}, "sites": [["Mn", "1a", 0, 0, 0], ["Fe", "1a", 0.2145, 0.2061, 0.2064], ["Fe", "1a", 0.3604, 0.3541, 0.3542], ["Fe", "1a", 0.5099, 0.4986, 0.4995], ["Fe", "1a", 0.7128, 0.7086, 0.7062], ["Fe", "1a", 0.8638, 0.8519, 0.8483], ["P", "1a", 0.1115, 0.3987, 0.8069], ["P", "1a", 0.3126, 0.8991, 0.5994], ["P", "1a", 0.4048, 0.808, 0.1016], ["P", "1a", 0.612, 0.3062, 0.904], ["P", "1a", 0.8089, 0.1044, 0.4035], ["P", "1a", 0.9114, 0.6057, 0.3059], ["O", "1a", 0.0393, 0.2401, 0.8516], ["O", "1a", 0.108, 0.9084, 0.7473], ["O", "1a", 0.1144, 0.4507, 0.2901], ["O", "1a", 0.1872, 0.3568, 0.9593], ["O", "1a", 0.2477, 0.8529, 0.0277], ["O", "1a", 0.2635, 0.4157, 0.6045], ["O", "1a", 0.3001, 0.104, 0.4466], ["O", "1a", 0.3624, 0.9614, 0.1751], ["O", "1a", 0.3646, 0.7462, 0.5208], ["O", "1a", 0.4183, 0.6039, 0.257], ["O", "1a", 0.457, 0.2894, 0.1044], ["O", "1a", 0.4633, 0.8549, 0.6807], ["O", "1a", 0.5422, 0.3493, 0.7465], ["O", "1a", 0.6051, 0.2612, 0.4212], ["O", "1a", 0.6085, 0.7942, 0.9484], ["O", "1a", 0.686, 0.4606, 0.863], ["O", "1a", 0.7565, 0.5345, 0.3401], ["O", "1a", 0.7701, 0.1032, 0.9169], ["O", "1a", 0.7965, 0.9487, 0.6075], ["O", "1a", 0.843, 0.0312, 0.2564], ["O", "1a", 0.8664, 0.6722, 0.4642], ["O", "1a", 0.9267, 0.7656, 0.1033], ["O", "1a", 0.9547, 0.6008, 0.7941], ["O", "1a", 0.9658, 0.1791, 0.3588]], "relaxed_in": "r²SCAN+U (U = 1.7 eV on Mn and 2.5 eV on Fe)", "before_relaxation": {"source": "a calculated one from the Alexandria database", "space_group": "R3", "cell": {"a": 8.654, "c": 20.389}, "sites": [["Mn", "3a", 0, 0, 0], ["Fe", "3a", 0, 0, 0.1457], ["Fe", "3a", 0, 0, 0.2913], ["Fe", "3a", 0, 0, 0.4994], ["Fe", "3a", 0, 0, 0.6452], ["Fe", "3a", 0, 0, 0.7917], ["P", "9b", 0.0012, 0.7034, 0.3953], ["P", "9b", 0.035, 0.3682, 0.5625], ["O", "9b", 0.0069, 0.175, 0.5729], ["O", "9b", 0.0103, 0.2103, 0.9588], ["O", "9b", 0.0114, 0.8319, 0.0746], ["O", "9b", 0.0147, 0.8093, 0.4568], ["O", "9b", 0.1397, 0.6774, 0.0003], ["O", "9b", 0.1423, 0.4631, 0.5017], ["O", "9b", 0.1663, 0.4896, 0.8837], ["O", "9b", 0.1663, 0.6765, 0.384]]}}, "values": {"formation_energy_eV_per_atom": -2.172, "energy_above_hull_meV_per_atom": 49, "band_gap_eV": 1.22, "gap_is_direct": false, "least_direct_gap_eV": 1.24, "density_g_per_cm3": 3.51, "volume_Å3_per_atom": 11.87, "magnetic_order": "ferrimagnetic", "kind_of_order_is_decided_in_this_method": true, "net_moment_μB_per_formula_unit": 1.0, "dimensions_of_bonding": 3, "is_polar": true, "nearest_neighbours_Å": {"P–O": 1.49, "Mn–O": 1.87, "Fe–O": 1.89}, "neighbours": {"Mn": "6 O (5 at 1.87 to 2.00 and 1 at 2.25 Å) [MnO₆ octahedron, uneven bonds, angles 75 to 102°]", "Fe1, Fe3 and Fe4": "6 O at 1.89 to 2.15 Å [FeO₆ octahedron, uneven bonds, angles 74 to 104°]", "Fe2 and Fe5": "6 O at 1.98 to 2.15 Å [FeO₆ octahedron, angles 72 to 106°]", "P1, P2, P3, P4, P5 and P6": "4 O at 1.49 to 1.57 Å", "O1, O5 and O20": "1 P at 1.49 to 1.52 Å and 1 Mn at 1.87 to 2.00 Å (P–O–Mn 148 to 152°)", "O2": "1 P at 1.55 Å, 1 Fe at 1.98 Å (P–O–Fe 149°) and 1 Mn at 2.25 Å", "O3, O6, O7, O10, O11, O14, O15, O19 and O23": "1 P at 1.56 to 1.57 Å and 2 Fe at 2.03 to 2.15 Å", "O4, O8, O9, O12, O13, O16, O17, O21 and O24": "1 P at 1.51 Å and 1 Fe at 1.89 to 1.92 Å (P–O–Fe 147 to 153°)", "O18 and O22": "1 P at 1.57 Å, 1 Mn at 1.98 to 2.00 Å and 1 Fe at 2.13 to 2.15 Å"}, "shortest_distances_of_other_pairs_Å": {"Fe–Fe": 2.93, "Mn–Fe": 2.94}, "lowest_mixture_of_other_formulas": [{"formula": "FePO4", "space_group": "P-1", "share_of_atoms": 0.833, "formation_energy_eV_per_atom": -2.197, "structure_is_from": "the Materials Project"}, {"formula": "MnPO4", "space_group": "P2_1/c", "share_of_atoms": 0.167, "formation_energy_eV_per_atom": -2.34, "structure_is_by_analogy": true}], "energy_above_that_mixture_meV_per_atom": 49}, "notes_on_the_results": {"notes": ["The crystal's relaxation began in space group R3 with 36 atoms in the primitive cell, and didn't keep that symmetry.", "Through its 6 O, Mn shares a face with 1 Fe, and corners with 6 P. Through their 6 O, Fe1, Fe3 and Fe4 each share a face with 1 Fe, and corners with 6 P. Through its 6 O, Fe2 shares faces with 2 Fe, and corners with 6 P. Through its 6 O, Fe5 shares faces with 1 Mn and 1 Fe, and corners with 6 P. Through its 4 O, each P shares corners with 1 Mn and 5 Fe.", "The FePO₄ in the mixture lies 17 meV per atom below a measured form, which is in space group P3_121 (COD 1518115).", "No other structure of this formula was found to lie lower.", "Occupations of the d shells' natural orbitals, out of 1 for each spin, with U = 2.5 eV on Fe and 1.7 eV on Mn: Mn, majority 0.99 × 3, 0.98, 0.39 and minority 0.22, 0.15, 0.09, 0.07, 0.06; Fe5, majority 1.00, 0.99 × 4 and minority 0.23, 0.21, 0.10 × 2, 0.05; Fe4, majority 1.00, 0.99 × 4 and minority 0.22, 0.21, 0.11 × 2, 0.08; Fe3, majority 1.00, 0.99 × 4 and minority 0.22, 0.21, 0.11 × 2, 0.08. Other sites are left out.", "The electrons with a U may settle in several states, and this is the lowest that a search found in this cell. The orbitals with a U have less symmetry than the starting structure, and the atoms were free to follow.", "The band gap is indirect, from the zone-boundary point k = (0, 0.5, 0) to Γ. Both edges of the gap belong to the minority spin. The least direct gap within one spin lies at the zone-boundary point k = (0, 0.5, 0). Here k is in the reciprocal axes of the conventional cell."]}, "run_times": {"relaxation_and_ground_state": ["The learned potential PET-OMat, first guess at the structure, which DFT may not use (36 atoms): 16 s on 4 vCPUs (AMD EPYC).", "r²SCAN+U single point (36 atoms, 3×3×3 k-mesh, spin-polarised): 35 s on 16 vCPUs (AMD EPYC).", "r²SCAN+U search for the lowest filling of the orbitals, 3 runs (36 atoms, spin-polarised, light settings): from 45 s (8 k-points) to 19 min (9 k-points) on 4 vCPUs (AMD EPYC), summing to 24 min.", "r²SCAN+U single point, 60 runs (spin-polarised): from 17 s (36 atoms, 3×3×3 k-mesh, light settings) to 47 s (36 atoms, 3×3×3 k-mesh) on 16 vCPUs, summing to 28 min.", "r²SCAN+U relaxation, 7 runs (spin-polarised): from 66 s (72 atoms, 12 k-points, 7 steps) to 5.2 min (36 atoms, 48 k-points, 14 steps) on 16 vCPUs (AMD EPYC), summing to 17 min.", "r²SCAN+U single point with band energies, 3 runs (36 atoms, 5×5×5 k-mesh, spin-polarised): from 2.1 min (bands at 15 k-points) to 3.0 min (bands at 119 k-points) on 16 vCPUs (AMD EPYC), summing to 7.6 min.", "Together these used 16 vCPU-hours."]}}